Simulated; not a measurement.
{"formula": "Ge2S3", "space_group": "Pnma", "property": "point defect", "of": {"defect": "As on S's site", "site": ["S", "4c", 0.025, 0.25, 0.3962]}, "method": {"name": "r²SCAN+rVV10 supercell at one k-point, searched from several starting structures in PBEsol, corrected for its size, and set against HSE06's band edges", "program": "VASP 6.6.1, with our DFT code for the band edges and the permittivity, and pydefect 0.10.1 for the correction", "known_error": "Twenty-four acceptors' levels were 0.26 eV from measured ones on average, and mostly too deep; formation energies were 0.5 eV off for Schottky and Frenkel pairs, nearly all in halides, and a like calculation of neutral oxygen vacancies was 0.8 eV off."}, "notes": ["Only the nearest neighbours are listed, so longer bonds may be left out."], "caution": "Some of these results are doubtful; see the notes after them.", "values": {"host_band_gap_eV": 0.99, "stable_charges": null, "transition_levels": [{"charges": "+1/0", "above_valence_band_eV": null, "below_conduction_band_eV": null}, {"charges": "0/-1", "above_valence_band_eV": null, "below_conduction_band_eV": null}], "formation_energy_with_fermi_level_at_valence_band_top_eV": {"+1": 0.36, "0": null, "-1": 1.72}, "formation_energy_with_fermi_level_in_mid_gap_eV": null, "growth_for_these_energies": {"favours_the_defect": "most", "chemical_potentials_from_elements_at_0_K_eV": {"As": -0.16, "S": -0.6}, "in_equilibrium_with": ["the phases into which the crystal would decompose, in its place", "solid GeS₂ from the Materials Project", "solid GeAsS (structure by analogy)"]}}, "structure": {"cell": {"a": 8.741, "b": 3.472, "c": 13.639}, "sites": [["Ge", "4c", 0.0546, 0.25, 0.1631], ["Ge", "4c", 0.1523, 0.25, 0.5518], ["S", "4c", 0.025, 0.25, 0.3962], ["S", "4c", 0.1759, 0.25, -0.0011], ["S", "4c", 0.2664, 0.25, 0.709]], "relaxed_in": "r²SCAN+rVV10", "starting_structure": "a guess, made by putting other elements into another crystal's structure, and relaxing or resizing it with learned potentials"}, "ground_state": {"method": "r²SCAN+rVV10", "program": "our DFT code", "energy_above_hull_meV_per_atom": 83, "magnetic_order": "none"}, "notes_on_the_results": {"notes": ["Charges from +1 to −1 were calculated, in a supercell of 80 atoms whose images lie 11.2 Å apart. There, at one mean-value k-point, away from Γ, VASP relaxed twelve defect structures with PBEsol, and then, with r²SCAN+rVV10, the best at each charge that the defect held. A relaxation stops, often at its first step in the second functional, once it is predicted to gain under 4 meV more in the first or 8 meV in the second, and that gain is counted. One that runs out of steps may have up to 50 meV left. The size correction (after Kumagai and Oba) uses a static permittivity of 13 to 21 by axis. Of three sites it is on the one that is lowest at a charge of −1, by 0.18 and 0.28 eV in PBEsol. Its other charges were started only there, and on another site its levels may differ.", "Aligned by the mean electrostatic potential, HSE06's valence-band top lies 0.24 eV below r²SCAN+rVV10's, and its conduction-band bottom 0.23 eV above r²SCAN+rVV10's, whose gap is 0.52 eV with the supercell's settings. Unless it is said below, a deep level stays put while those edges move, so its depth changes by that edge's shift.", "The level (0/−1) isn't settled: at a charge of 0, not every starting structure settled in the search for a distortion that traps its electron. Whatever that state's energy, the charges +1 and −1 cross 0.68 eV above the valence-band top and 0.31 eV below the conduction-band bottom, so the donor level is at least that deep. The charge of −1 may not be stable at all, since the state at a charge of 0 may lie lower.", "At a charge of −1, it has 2 S at 2.30 Å and 1 Ge at 2.40 Å, where S had 3 Ge at 2.40 to 2.43 Å (of which 2 Ge are now 3.53 Å away), and lies 1.6 Å off the site, and one Ge atom has moved 0.9 Å off its site. At a charge of +1, it has 2 S at 2.27 to 2.35 Å and 1 Ge at 2.41 Å, where S had 3 Ge at 2.40 to 2.43 Å (of which 2 Ge are now 3.38 to 3.95 Å away), and lies 1.7 Å off the site, and one Ge atom has moved 0.9 Å off its site.", "These energies put the crystal 83 meV per atom above its competing phases of other formulas, so it is taken as level with them, which narrows the chemical potentials' range or fixes them.", "Not every starting structure settled in the search for a distortion that traps an electron at a charge of +1, so a lower state at a charge of 0 may have been missed.", "These further numbers aren't settled. A state at a charge of 0 isn't counted, since a carrier might trap itself more deeply. If it is counted, then by r²SCAN+rVV10's own states, at +1, 0 and −1, (+1/0) lies 0.31 eV below the conduction-band bottom, and (0/−1) lies 0.31 eV below the conduction-band bottom.", "There is only a bound on the energy at a charge of 0, so the levels on either side aren't settled, and nor is the energy in mid-gap.", "These numbers aren't settled, and are only for information. The charges that came out stable are +1 and −1. With the Fermi level at the valence-band top, the formation energy came out at 1.31 eV or less at a charge of 0. A bound isn't a run's energy, but that of the next charge with a weakly bound carrier added. Counted from the valence-band top, the runs put the level (+1/−1) at 0.68 eV. In mid-gap the formation energy came out at 0.85 eV.", "No growth is in equilibrium with so unstable a crystal. Its own atoms' chemical potentials are on average 0.08 eV higher than those that are used, and one element's may be many times that, which would shift the formation energies, but not the levels.", "The remaining notes are on the crystal's structure and ground state.", "At its size, the gap in r²SCAN+rVV10 is typically 20 to 40% too narrow, by our tests, and can be under half the real one."]}, "run_times": {"this_property": ["Our DFT code, r²SCAN single point, 2 runs (20 atoms): 10 s (20 k-points) and 21 s (96 k-points) on 4 vCPUs.", "Our DFT code, r²SCAN single point with band energies, 2 runs (20 atoms, 60 k-points): 8 s (bands at 26 k-points) and 14 s (bands at 85 k-points) on 16 vCPUs (AMD EPYC).", "Our DFT code, r²SCAN single point with band energies (20 atoms, 60 k-points, bands at 7 k-points): 15 s on 4 vCPUs (AMD EPYC).", "Our DFT code, HSE06 single point with band energies (20 atoms, 32 k-points, bands at 5 k-points): 3.5 min on 32 vCPUs (AMD EPYC).", "Our DFT code, r²SCAN single point with band energies (20 atoms, 72 k-points, bands at 4 k-points): 23 s on 4 vCPUs (Intel Xeon).", "Our DFT code, r²SCAN DFPT Γ-point phonons, permittivity and Born charges with their ground state (20 atoms, 96 k-points, further k-points of its own for the field's response): 1.8 min on 16 vCPUs (AMD EPYC).", "pydefect, finite-size charge corrections, 11 runs: 2 to 3 s each on 4 vCPUs, summing to 26 s.", "Its runs, timed or not, include those on the perfect crystal, and any on an element, but not those behind its hull of competing phases."]}}